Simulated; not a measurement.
{"formula": "Y2IrGeSi", "space_group": "C2/m", "property": "electric field gradients and quadrupole couplings", "method": {"name": "r²SCAN", "program": "dft", "known_error": "These runs use the DFT code's usual PAW data, as the ground state did."}, "notes": ["The gradients are for atoms at rest. Vzz is the tensor's principal value of largest size. A coupling is the size of eQVzz/h, for the isotope's tabulated quadrupole moment Q (Stone, IAEA, INDC(NDS)-0833, 2021). A site's number counts its element's sites in the structure's order.", "Spin–orbit coupling is left out, which can move the gradients at and beside Ir. In our tests it moved some heavy elements' by next to nothing, and Bi's in Bi₂Se₃ by over half.", "The gradients are those of the magnetic state, whose order, uneven filling of the orbitals or slight distortion can give a site a gradient or an asymmetry that the structure's symmetry forbids. Where it makes a site's atoms differ, the largest is given. An NQR line leaves out the hyperfine field of that order, which would split it."], "caution": "Some of these results are doubtful; see the notes after them.", "values": {"sites": {"Y1": {"Vzz_1e21_V_per_m2": -2.35, "asymmetry": 0.2}, "Y2": {"Vzz_1e21_V_per_m2": -4.0, "asymmetry": 0.33}, "Ir": {"Vzz_1e21_V_per_m2": 13.4, "asymmetry": 0.34, "Vzz_axis": "at 89° to its shortest bond (to Si)", "isotope": "191Ir", "quadrupole_coupling_size_MHz": 265, "highest_NQR_line_MHz": 135}, "Ge": {"Vzz_1e21_V_per_m2": 9.34, "asymmetry": 0.95, "isotope": "73Ge", "quadrupole_coupling_size_MHz": 44.3, "highest_NQR_line_MHz": 6.81}, "Si": {"Vzz_1e21_V_per_m2": 2.89, "asymmetry": 0.9}}}, "structure": {"cell": {"a": 10.669, "b": 4.21, "c": 10.16, "beta": 118.86}, "sites": [["Y", "4i", 0.0053, 0, 0.1755], ["Y", "4i", 0.1838, 0, 0.6081], ["Ir", "4i", 0.2677, 0, 0.1173], ["Ge", "4i", 0.4856, 0, 0.6266], ["Si", "4i", 0.3552, 0, 0.9343]], "relaxed_in": "r²SCAN", "starting_structure": "a calculated one from the Open Quantum Materials Database"}, "ground_state": {"method": "r²SCAN", "program": "dft", "energy_above_hull_meV_per_atom": 25, "magnetic_order": "ferromagnetic"}, "notes_on_the_results": {"notes": ["By Löwdin's projections in the DFT code, Ir's d orbitals hold 8.08 electrons, and dxy + dx²−y² − (dxz + dyz)/2 − dz² is +0.05, with z along the axis of Vzz. These counts move charge from anions to cations, so they compare only between sites with like neighbours, and to about 0.03 electron. A positive imbalance makes Vzz more positive, but uneven p orbitals, which aren't counted, often outweigh it.", "The gradient at Ir is less sure than the known error says.", "At Y1, Y2, Ge and Si, a coarser mesh of k-points may change the gradient by up to a quarter, or by 0.04 × 10²¹ V/m² where it is small.", "Where the asymmetry is near 1, Vzz's sign and axis say little.", "The remaining notes are on the crystal's structure and ground state.", "DFT often gives a metal weak moments that the real one lacks, so this one's may not be real."]}, "run_times": {"this_property": ["r²SCAN single point with electric field gradients (10 atoms, 2,160 k-points, spin-polarised): 4.0 min on 16 vCPUs (Intel Xeon).", "r²SCAN single point with electric field gradients on a coarser k-mesh as a check (10 atoms, 900 k-points, spin-polarised): 1.9 min on 16 vCPUs (Intel Xeon).", "r²SCAN single point (10 atoms, 480 k-points, spin-polarised): 40 s on 16 vCPUs (AMD EPYC).", "Together these used 1.7 vCPU-hours."]}}